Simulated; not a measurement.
{"formula": "EuOs4Sb12", "space_group": "Im-3", "property": "a calculation that gave no result", "of": "relaxed structure and ground state", "method": {"name": "rev-vdW-DF2", "program": "VASP 6.6.1", "in_general": "The crystal is relaxed with density functional theory in VASP, a plane-wave PAW code, using rev-vdW-DF2, a nonlocal van der Waals functional, with spin. DFT starts from a learned potential's guess (PET-MAD or PET-OMat) where that lies near the starting structure, and from the starting structure too where the guess goes far. A few collinear magnetic orders are tried wherever a moment survives, and the relaxation keeps the starting symmetry unless such an order lowers it. All this is at 0 K, for perfectly ordered crystals, without zero-point energy, spin–orbit coupling or a Hubbard U. VASP gives the energies, forces and stresses, and our own optimiser moves the atoms and the cell, with the stress corrected for the finite cutoff."}, "notes": ["Its times may leave out other runs that it had begun."], "structure": {"relaxed_in": null, "starting_structure": "a calculated one from the Materials Project", "before_relaxation": {"space_group": "Im-3", "cell": {"a": 9.659}, "sites": [["Eu", "2a", 0, 0, 0], ["Os", "8c", 0.25, 0.25, 0.25], ["Sb", "24g", 0, 0.1569, 0.3396]]}}, "notes_on_the_results": {"notes": ["The electrons did not reach self-consistency."]}, "run_times": {"this_calculation": ["VASP, rev-vdW-DF2 single point, 8 runs (spin-polarised): from 2.6 min (17 atoms, 3×3×3 k-mesh, light settings) to 4.4 h (68 atoms, 16 k-points, light settings) on 32 vCPUs, summing to 7.6 h.", "The learned potential PET-OMat, finite-difference Hessian to precondition DFT's relaxation (17 atoms): 8 s on 4 vCPUs (Intel Xeon).", "VASP, rev-vdW-DF2 relaxation (17 atoms, 4×4×4 k-mesh, spin-polarised, 8 steps): 25 min on 32 vCPUs (AMD EPYC).", "VASP, rev-vdW-DF2 single point with band energies, with its SCF unconverged, 2 runs (17 atoms, 108 k-points, spin-polarised): 23 to 72 min each on 32 vCPUs (AMD EPYC).", "VASP, check of an input that wasn't run, unfinished: 1 s on 32 vCPUs (AMD EPYC).", "Together these used 308 vCPU-hours."]}}